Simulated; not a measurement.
{"property": "capture of carriers at a defect's level", "host": "monoclinic HfO₂", "formula": "HfO2", "space_group": "P2_1/c", "defect": "N on a site of O next to an interstitial Cu", "symbol": "N_O–Cu_i", "level": "(+3/+2)", "lies_on": "site 2 of O's 2 kinds (3 Hf at a mean 2.08 Å in the crystal)", "series": ["Capture at the levels of N_O–Cu_i in monoclinic HfO₂", "Capture at the (+3/+2) level of N_O in monoclinic HfO₂, alone and with a neighbouring defect", "Capture at the (+3/+2) level of Cu_i in monoclinic HfO₂, alone and with a neighbouring defect"], "method": "Every value is calculated by DFT, and not measured, in our plane-wave PAW DFT code. Each is under its method's name: the screened hybrid HSE06; DD-r²SCAN, which is r²SCAN with a share of 1/ε∞ = 0.22 of unscreened exact exchange; the middle-range hybrid HISS; or plain r²SCAN, whose gap is too narrow. The cell has 144 sites, on r²SCAN's lattice, with one mean-value k-point and smooth cutoffs centred on 510 eV (HSE06 and HISS) and 540 eV (DD-r²SCAN and r²SCAN). Each charge's start came from a search of many sites, shapes and spins in r²SCAN and HSE06, on an earlier build. HSE06 relaxed those starts. To find two states that a downhill path joins, one charge's structure is then given the other charge and relaxed. Each method relaxed both states at those spins, and followed each along the line through the minima, with closed shells kept unpolarised. Lower electronic states were searched for at both minima's structures, and not at the other points. The points take a looser SCF tolerance than the default, which moved a test's energy by under 0.2 meV. Where the carrier leaves its orbital on the defect, the difference of the two curves is extended as a straight line. Levels have Kumagai and Oba's correction (Phys. Rev. B 89, 195205), and count from that method's own band edges. The ions beyond the cell are added, as a second vibration that a point charge displaces, to the relaxation energies, Huang–Rhys factors, light, barriers and cross-sections. Cross-sections follow Alkauskas, Yan and Van de Walle (Phys. Rev. B 90, 075202), on each method's anharmonic curves. All take HSE06's electron–phonon coupling with the bands within 26 meV of the edge, uncorrected for the cell's charge, and a point charge's Sommerfeld factor at HSE06's harmonic mean mass. That analysis is by our own code. There is no spin–orbit coupling, dispersion term, vibrational entropy or narrowing of the gap by vibrations.", "lab_check": {"result": "This kind missed most of the marks that were set before it was compared with measurements. Only its levels passed. The figures are HSE06's, mostly for Si, Ge and GaN, and no gate oxide or silicon nitride was checked.", "levels": "Passed in HSE06 and DD-r²SCAN, and missed in the other two. 55 of 57 were found, and missed by 0.13 eV on average (10% of the gap), and by up to 0.67. DD-r²SCAN's missed by 0.13, HISS's by 0.18 and r²SCAN's by 0.28. Differences within a host missed by 0.14 eV, which is 90% of their mean size, though those over 0.2 eV had the right sign in 93% of pairs. The only three in oxides (Ga₂O₃ and ZnO) were all about 0.4 eV too shallow (34 to 71% of their depth). HSE06's gaps of GaN and AlN are 8% too narrow, and the other hybrids' 5 to 16% too wide. Oxides' gaps may be further off.", "relaxation_energies": "Missed. 20 were too large by 0.17 eV on average (53% of the measured mean), as an offset and not a factor, and the other hybrids' were larger still. In GaN about 0.07 eV of that comes from how the measured ones are defined. Changes within a host were good to 28%, and those over 0.1 eV had the right sign in 96% of pairs. Ten phonon energies were 37% too low, largely as they leave out the ions beyond the cell.", "light": "Missed. All 16 energies were too low, by 0.45 eV on average (17%; DD-r²SCAN's missed by 12% and HISS's by 11%) and by up to 1.3 in ZnO, though changes over 0.2 eV within a host all had the right sign. Ten widths in GaN were within 11% on average, but their order was unreliable.", "cross_sections": "Missed badly. 30 of 44 got a value. The 16 that release under three times their relaxation energy were off by a median factor of 10, and by up to 10⁵. The other 14 were off by a median factor of about 6,000, and by up to 10¹⁰ or more, nearly all too low, as were all 7 at attractive centres.", "barriers": "Missed. The cross-sections' own had a value for only 11, which missed by 0.02 eV on average, or as much as their size. Of the 16 classical barriers on the curves, 8 were under 0.1 eV, and the rest were 0.12 to 2.3 eV. So a high barrier or a small cross-section here doesn't show that the real capture is slow."}, "known_error": "A random sample, of 69 levels of 25 defects, was repeated in HSE06 in a cell about twice as large, at one k-point. In gaps over 2 eV the levels moved by 0.3% of the gap on average, the relaxation energies by 1.5% of their mean and the barriers by 5% of theirs. In narrower gaps those were 1.3%, 7% and 27%, the last mostly in a few cases. Cross-sections typically moved under twofold, but at worst by over 10⁵ (in Ge). By the later, fuller set of those repeats, about one in nine distances between the minima, and one in seven Huang–Rhys factors, moved by 10% or more. Searching 26 crossings in all coordinates changed their barriers by about 20% of their mean, and lowered 5 by over 0.1 eV. In a small cell, VASP's HSE06 repeated 172 sums of the two relaxation energies to 0.3% of their mean in the wider gaps, and to 0.5% in the narrower. In one more it ended in another electronic state, and was 55% higher. A barrier that rests on an extended curve is rough. Searching 61 defects again, with three times the random moves, found a lower state at 7 of their 183 stable charges (4%).", "definitions": "Q is the mass-weighted distance along the straight line from the higher charge's minimum (x = 0) to the lower's (x = 1). A charge's relaxation energy is its energy at the other's structure above its own minimum. Its phonon energy is from the cell's curvature along Q about that minimum, and its Huang–Rhys factor counts the phonons in its relaxation. A barrier on the curves is the least classical energy at which the two states meet, with the carrier at its band's edge. Tunnelling or a crossing off the line can make a real activation energy far lower, and a repulsive centre's field adds to it. Marcus's is (released − λ)²/4λ, for the mean relaxation energy λ, where the two are within twofold. A capture is inverted if it releases more than the final charge's relaxation energy. Light's energies are vertical ones, between the level and that band's edge. They're given where they lie in the gap and both charges keep the carrier on the defect, and don't show that it glows. A width is at half height, for a Gaussian. It takes one vibration along the line for all those in the cell, and so is narrower than they would give wherever soft and stiff ones both take part. A cross-section is for direct capture by many phonons alone, into one final structure, and is the coefficient over √(3kT/m), with the density-of-states mass. It leaves out capture through excited or hydrogen-like states, other vibrations, Auger capture and light, so a real one can be far larger. The carrier is taken to be in its band, though many oxides trap holes by themselves. A host's atom between the sites, with an empty site beside it, has sometimes just swung aside by about 1 Å, with its bonds whole. A small v is a vacancy.", "notes_with_values_in_HSE06_unless_they_name_another_method": ["In this host HSE06 traps a hole with no defect, about 0.11 eV from its band's edge. So a defect binds one only by as much as its level is deeper than that.", "Some of these results are doubtful; see the notes after them."], "band_gap_eV": {"HSE06": 5.72, "DD-r²SCAN": 6.58, "HISS": 6.58, "r²SCAN": 4.59}, "level_above_valence_band_eV": {"HSE06": 1.05, "DD-r²SCAN": 1.57, "HISS": 1.6, "r²SCAN": 0.43}, "distance_between_the_minima_u½Å": {"HSE06": 2.83, "DD-r²SCAN": 2.88, "HISS": 2.91, "r²SCAN": 2.68}, "longest_move_of_an_atom_Å": {"HSE06": 0.12, "DD-r²SCAN": 0.12, "HISS": 0.12, "r²SCAN": 0.11}, "part_of_each_relaxation_energy_from_ions_beyond_the_cell_eV": 0.28, "states": [{"charge": 3, "net_spin_μB": 1, "structure_in_HSE06": "One N lies on a 3-fold site of O, with 1 Cu at 1.80 Å, 3 Hf at 2.21 to 2.46 Å and 6 O at 2.53 to 2.71 Å. One Cu lies between the sites, with 1 N at 1.80 Å, 3 O at 1.81 to 1.84 Å and 2 Hf at 2.58 to 2.60 Å. Those two atoms are 1.80 Å apart.", "relaxation_energy_eV": {"HSE06": 0.96, "DD-r²SCAN": 1.01, "HISS": 1.05, "r²SCAN": 0.83}, "phonon_energy_meV": {"HSE06": 26, "DD-r²SCAN": 27, "HISS": 27, "r²SCAN": 26}, "Huang_Rhys_factor": {"HSE06": 29.0, "DD-r²SCAN": 30.0, "HISS": 31.0, "r²SCAN": 25.0}}, {"charge": 2, "net_spin_μB": 0, "structure_in_HSE06": "One N lies on a 3-fold site of O, with 1 Cu at 1.83 Å, 3 Hf at 2.14 to 2.24 Å and 4 O at 2.58 to 2.65 Å. One Cu lies between the sites, with 3 O at 1.82 to 1.89 Å, 1 N at 1.83 Å and 2 Hf at 2.56 to 2.57 Å. Those two atoms are 1.83 Å apart.", "relaxation_energy_eV": {"HSE06": 1.02, "DD-r²SCAN": 1.06, "HISS": 1.09, "r²SCAN": 0.93}, "phonon_energy_meV": {"HSE06": 28, "DD-r²SCAN": 29, "HISS": 29, "r²SCAN": 28}, "Huang_Rhys_factor": {"HSE06": 29.0, "DD-r²SCAN": 30.0, "HISS": 31.0, "r²SCAN": 26.0}}], "electron_capture": {"reaction": "N_O–Cu_i(+3) + e⁻ → N_O–Cu_i(+2)", "centre": "attractive", "energy_released_eV": {"HSE06": 4.67, "DD-r²SCAN": 5.01, "HISS": 4.98, "r²SCAN": 4.16}, "barrier_on_the_curves_eV": {"HSE06": "over 2.5", "DD-r²SCAN": "over 2.5", "HISS": "over 2.5", "r²SCAN": "over 2.5"}, "Marcus's_barrier_eV": {"HSE06": "over 2.5", "DD-r²SCAN": "over 2.5", "HISS": "over 2.5", "r²SCAN": "over 2.5"}, "emitted_light_eV": {"HSE06": 3.66, "DD-r²SCAN": 3.96, "HISS": 3.88, "r²SCAN": 3.23}, "its_width_at_0_K_eV": {"HSE06": 0.49, "DD-r²SCAN": 0.5, "HISS": 0.51, "r²SCAN": 0.48}, "absorbed_light_that_frees_the_carrier_eV": {"HSE06": 5.63, "DD-r²SCAN": 6.02, "HISS": 6.02}, "doubts_on_the_cross_section": "In HSE06 the capture releases over three times its relaxation energy, where one vibration gives far too little, and other routes usually take over. An attractive centre often captures much faster through its hydrogen-like states.", "direct_multiphonon_cross_section_at_300_K_cm²": {"HSE06": "under 1e-24", "DD-r²SCAN": "under 1e-24", "HISS": "under 1e-24", "r²SCAN": "under 1e-24"}, "in_HSE06": {"coupling_eV_per_u½Å": 0.011, "coupling_taken_at": "N_O–Cu_i(+2)", "Sommerfeld_factor_at_300_K": 31.0}}, "hole_capture": {"reaction": "N_O–Cu_i(+2) + h⁺ → N_O–Cu_i(+3)", "centre": "repulsive", "energy_released_eV": {"HSE06": 1.05, "DD-r²SCAN": 1.57, "HISS": 1.6, "r²SCAN": 0.43}, "barrier_on_the_curves_eV": {"HSE06": 0.0, "DD-r²SCAN": 0.09, "HISS": 0.08, "r²SCAN": 0.05}, "Marcus's_barrier_eV": {"HSE06": 0.0, "DD-r²SCAN": 0.07, "HISS": 0.07, "r²SCAN": 0.06}, "emitted_light_eV": {"HSE06": 0.09, "DD-r²SCAN": 0.56, "HISS": 0.55}, "absorbed_light_that_frees_the_carrier_eV": {"HSE06": 2.06, "DD-r²SCAN": 2.62, "HISS": 2.69, "r²SCAN": 1.36}, "doubts_on_the_cross_section": "The coupling along the line is very weak, as it is where symmetry forbids it, so other vibrations, or a band just past the edge, may carry the capture. A point charge overstates the repulsion of so heavy or weakly screened a carrier.", "direct_multiphonon_cross_section_at_300_K_cm²": {"HSE06": 8.8e-23, "DD-r²SCAN": 1.1e-23, "HISS": 1.3e-23, "r²SCAN": 1.1e-23}, "its_range_among_the_hybrids_in_decades": 0.9, "in_HSE06": {"coupling_eV_per_u½Å": 0.0006, "coupling_taken_at": "N_O–Cu_i(+3)", "Sommerfeld_factor_at_300_K": 6.9e-06, "coefficient_at_300_K_cm³_per_s": 5.8e-16, "cross_section_cm²": {"150 K": 2.6e-24, "450 K": 4.2e-22}, "its_activation_energy_near_300_K_eV": 0.11}}, "agreement_between_methods": {"the_level_lies": {"in the gap's lower half": "HSE06, DD-r²SCAN, HISS and r²SCAN"}, "the_lower_barrier_on_the_curves_is": {"the hole's": "HSE06, DD-r²SCAN, HISS and r²SCAN"}, "the_electron's_capture_is": {"inverted": "HSE06, DD-r²SCAN, HISS and r²SCAN"}, "the_hole's_capture_is": {"inverted": "HSE06, DD-r²SCAN and HISS", "not inverted": "r²SCAN"}, "range_of_λ_among_the_hybrids_as_percent_of_its_mean": 8}, "atoms_in_HSE06": {"orbital_that_takes_the_carrier": "By Löwdin's projections at x = 0.5 and one k-point, which can make like atoms differ, it has 67% on N1 (mostly p), and 1% on the half of the atoms that is furthest from the defect.", "bonds_and_near_distances_that_change_most_Å_from_+3_to_+2": ["Hf3–N1 2.457 → 2.241", "O9–Hf1 2.110 → 2.195", "O10–Hf3 2.218 → 2.291", "Hf1–N1 2.214 → 2.143", "O11–Hf3 2.060 → 2.127", "Hf2–N1 2.221 → 2.156"], "columns": "atom | place at x = 0, in Å from the defect's middle | move to x = 1, in Å | moments at x = 0 and 1, in μB | Bader charges likewise", "nearest_atoms": ["N1 | 0.00 0.41 -0.81 | -0.05 -0.04 -0.10 | 0.76 0.00 | -1.01 -1.41", "Cu1 | 0.00 -0.41 0.81 | -0.08 -0.04 -0.08 | -0.01 0.00 | 1.15 1.10", "O1 | -0.52 1.16 1.56 | 0.00 -0.02 -0.04 | 0.01 0.00 | -1.22 -1.24", "O2 | 0.41 -1.98 -0.01 | -0.01 -0.04 -0.04 | 0.01 0.00 | -1.23 -1.24", "O3 | -0.05 -1.25 2.44 | 0.00 -0.01 -0.01 | -0.02 0.00 | -1.27 -1.30", "Hf1 | -1.40 2.05 -0.32 | 0.07 -0.06 -0.03 | 0.02 0.00 | 2.75 2.74", "Hf2 | 1.93 -0.69 -0.92 | -0.07 0.06 -0.01 | 0.01 0.00 | 2.70 2.69", "Hf3 | -0.86 -0.29 -3.00 | 0.02 0.01 0.09 | 0.04 0.00 | 2.77 2.76", "Hf4 | -1.99 -0.23 2.44 | 0.01 0.00 -0.01 | 0.00 0.00 | 2.73 2.73", "O4 | 2.28 0.79 0.61 | 0.03 0.03 0.01 | 0.03 0.00 | -1.40 -1.41", "O5 | -2.32 0.89 -1.93 | -0.09 0.01 -0.01 | 0.02 0.00 | -1.40 -1.41", "O6 | 0.90 -1.33 -2.63 | 0.03 0.00 -0.06 | 0.02 0.00 | -1.35 -1.36", "O7 | 0.41 2.95 -0.06 | -0.01 0.09 0.04 | 0.05 0.00 | -1.34 -1.36", "O8 | -2.39 -1.68 0.90 | 0.00 -0.01 0.00 | 0.00 0.00 | -1.41 -1.41", "O9 | -2.37 3.48 0.88 | 0.00 0.00 -0.01 | 0.00 0.00 | -1.40 -1.41", "O10 | -1.99 0.80 -4.57 | 0.00 0.01 0.01 | 0.00 0.00 | -1.40 -1.41", "O11 | -1.50 -1.70 -4.36 | 0.00 -0.01 0.02 | 0.01 0.00 | -1.39 -1.40"]}, "curves_in_HSE06": {"columns": "x | Q in u½Å | the cell's energy in eV above its own minimum, of N_O–Cu_i(+3) | of N_O–Cu_i(+2). Brackets mark a point that the curve leaves out, as one charge's electrons are changing their state there or before it, and a dash one that wasn't obtained.", "points": ["-1.96 | -5.55 | 2.603 | 6.048", "-1.44 | -4.08 | 1.402 | 4.172", "-0.94 | -2.68 | 0.601 | 2.686", "-0.46 | -1.29 | 0.140 | 1.531", "0.00 | 0.00 | 0.000 | 0.735", "0.25 | 0.71 | 0.042 | 0.418", "0.50 | 1.42 | 0.168 | 0.188", "0.75 | 2.13 | 0.378 | 0.048", "1.00 | 2.83 | 0.673 | 0.000", "1.43 | 4.05 | 1.370 | 0.147", "1.86 | 5.28 | (2.016) | 0.614", "2.29 | 6.48 | – | 1.419", "2.71 | 7.68 | – | 2.627"]}, "host_crystal": {"primitive_cell_Å": ["5.1136 0.0000 -0.0068", "0.0000 5.1816 0.0000", "-0.8647 0.0000 5.2237"], "supercell_matrix": [[-1, 2, -1], [1, 2, 1], [2, -1, -1]], "nearest_image_Å": 12.4, "means_over_directions_in_r²SCAN": {"optical_permittivity": 4.55, "static_permittivity": 17.6, "mean_longitudinal_optical_phonon_meV": 83}, "masses_of_one_band_and_valley_in_HSE06": {"electron": {"density_of_states": 1.6, "harmonic_mean": 1.3}, "hole": {"density_of_states": 3.1, "harmonic_mean": 2.7}}}, "notes_on_the_results": {"notes_with_values_in_HSE06_unless_they_name_another_method": ["N_O–Cu_i(+3) is never the lowest charge (a negative U), by at least 0.12 eV: +4 and +2 are equal at 1.14 eV from the valence band's edge.", "This N_O–Cu_i(+2) lies 0.02 eV above the lowest that was found at that charge. The level between the two charges' lowest states is at 1.02 eV from the valence band's edge.", "At the other charge's structure N_O–Cu_i(+2) has a lower electronic state than the one whose values are given: by 0.11 eV in DD-r²SCAN (net spin 0 μB) and 0.11 eV in HISS (net spin 0 μB).", "In the search for starts this pair at +3 lay above its separated parts at every Fermi level, so there it isn't bound, and would last only while they can't move."]}, "run_times": ["HSE06 relaxation and search for lower electronic states in our DFT code, 3 runs (145 atoms): 37 to 53 s each on one H100.", "HSE06 in our DFT code: both charges' relaxations, the points of both curves, and the searches for lower electronic states (145 atoms): 289 s on one H100.", "HSE06 relaxation of the perfect supercell, and band edges in the primitive cell, in our DFT code (144 atoms): 19 s on one H200.", "HSE06 electron–phonon couplings with the band edges in our DFT code (145 atoms): 171 s on one H100.", "DD-r²SCAN in our DFT code: both charges' relaxations, the points of both curves, and the searches for lower electronic states (145 atoms): 379 s on one H100.", "DD-r²SCAN relaxation of the perfect supercell, and band edges in the primitive cell, in our DFT code (144 atoms): 17 s on one H200.", "HISS in our DFT code: both charges' relaxations, the points of both curves, and the searches for lower electronic states (145 atoms): 383 s on one H100.", "HISS relaxation of the perfect supercell, and band edges in the primitive cell, in our DFT code (144 atoms): 49 s on one H200.", "r²SCAN in our DFT code: both charges' relaxations, the points of both curves, and the searches for lower electronic states (145 atoms): 1,725 s on 32 vCPUs (AMD EPYC 9755).", "r²SCAN relaxation of the perfect supercell, and band edges in the primitive cell, in our DFT code (144 atoms): 20 s on 32 vCPUs (AMD EPYC)."]}